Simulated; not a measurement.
{"formula": "YPdAg", "space_group": "Cmcm", "property": "optical response and colour of a metal", "method": {"name": "r²SCAN", "program": "dft", "known_error": "In our tests on 21 metals, its reflectance near 633 nm missed the measured one by 4 percentage points in the median, but by 19 to 28 in copper, TiN and AuAl₂, and in an earlier test by 38 in VN."}, "notes": ["The spectrum is that of independent particles, without local fields or spin–orbit coupling. The free electrons' damping isn't calculated, but taken as 0.1 eV. The transitions between bands are smeared by 0.1 eV, and their lifetimes, which would smooth peaks and dips, are left out.", "A reflectance is a flat surface's at normal incidence, and the colour is that of its mirror reflection in daylight. They and ε are means over polarisations. The film is free-standing and has that mean ε, and the sunlight is AM1.5G. The sphere is far smaller than the wavelength, and a value for a range is a mean over photon energy. The dip is the lowest clear local minimum from 390 to 750 nm, and its place is only rough.", "r²SCAN puts the filled d bands of Ag too high, so any transitions from them begin too low, in a true metal by some tenths of an eV.", "The lowest plasmon is taken as the first energy at which ε₁ rises through zero with an ε₂ under 2, or under 5 if that zero is sharp. The strongest peak of energy loss can lie far higher. Over 8 eV ε₁ often grazes zero, so the plasmon can be many eV wide, and another zero could have counted. Its energy hasn't been tested against measurement."], "structure": {"cell": {"a": 4.529, "b": 9.576, "c": 5.651}, "sites": [["Y", "4c", 0, 0.3031, 0.25], ["Pd", "4c", 0, 0.6098, 0.25], ["Ag", "4a", 0, 0, 0]], "relaxed_in": "r²SCAN", "starting_structure": "a calculated one from the Alexandria database"}, "values": {"unscreened_plasma_energy_of_free_electrons_eV": 4.31, "least_unscreened_plasma_energy_over_polarisations_eV": 3.6, "polarisation_of_plasmon_and_onset": "along a", "lowest_plasmon_eV": 10.0, "interband_onset_eV": null, "reflectance_percent": {"450 nm": 34, "550 nm": 51, "633 nm": 61, "650 nm": 62}, "permittivity_at_633_nm": {"ε1": -6.3, "ε2": 9.5}, "dip_in_reflectance": {"wavelength_nm": 460, "reflectance_percent": 33}, "interband_ε2": {"0.5 eV": 93, "0.75 eV": 59, "1 eV": 31, "1.25 eV": 20, "1.5 eV": 15, "2 eV": 9.0, "3 eV": 9.3, "5 eV": 6.4}, "plasmonic_quality_−ε1/ε2_at_633_nm": 0.66, "colour_CIELAB": {"L*": 77, "a*": 3, "b*": 18, "C*": 19}, "sunlight_absorbed_by_an_opaque_piece_percent": 38, "daylight_through_a_10_nm_film_percent": 45, "width_of_hyperbolic_range_eV": 0.0, "absorption_of_a_small_sphere_in_water_um2_per_um3": {"400 to 700 nm": 27, "700 to 1350 nm": 5.5}, "mean_interband_ε2_from_800_to_2500_nm": 40}, "ground_state": {"method": "r²SCAN", "program": "dft", "energy_above_hull_meV_per_atom": 0, "magnetic_order": "none"}, "notes_on_the_results": {"notes": ["The free electrons' plasma energy is 4.31 eV (4.8 along a, 3.6 along b and 4.4 along c). The plasmon is given for light polarised along a, where the crystal conducts best. That polarisation's ε₁ first rises through zero at 2.59 eV, but with an ε₂ of 5.1 that is too damped to count as a plasmon. The lowest zero that is sharp, or has little loss, is the plasmon at 10.00 eV.", "Up to 8 eV, the mean ε₂ of the transitions between bands has a local peak of 9.7 at 3.2 eV. For light polarised along a, the ε₂ of the transitions between bands is already over 1 at 0.3 eV, the lowest energy that is looked at, so no onset is given. A clear window, in which it stays under 1 just above the plasmon, is looked for only where the plasmon lies under 5 eV.", "At 633 nm, by axis, ε is −8.7 + 6.8i along a, −6.5 + 9.4i along b and −3.6 + 12i along c. Depending on the polarisation, it reflects 70% along a, 60% along b and 53% along c, a contrast of 17 points.", "Between 0.5 and 5 eV, a small sphere of it in water absorbs with its most prominent peak at 2.40 eV, where its cross-section for each volume is 38 μm² per μm³ and ε is −2.4 + 4.8i for the polarisation that absorbs most. By 5 eV that cross-section has risen further, to 69. The sphere's plasmon needs ε₁ near −3.5 and a small ε₂.", "From 2.50 eV to 4.39 eV, ε₁ is negative for one polarisation and positive for another, and that is the widest of several such stretches. But to count as hyperbolic it has to be larger in size than ε₂ in both, and no such range is 0.05 eV wide. Within that stretch it comes nearest at 3.44 eV, where ε is 2.4 + 8.2i along a, 0.48 + 11i along b and −3.4 + 9.1i along c."]}, "run_times": {"this_property": ["r²SCAN single point with independent-particle optics (6 atoms, 480 k-points, 240-point k-mesh for the optics, 106 bands, k·p interpolation between the k-points): 65 s on 4 vCPUs (AMD EPYC)."]}}